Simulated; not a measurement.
{"formula": "CsRb2TlBr4", "space_group": "P2/m", "property": "Bader charges", "method": {"name": "r²SCAN+rVV10, with Bader's analysis of the density", "program": "our DFT code", "known_error": "In our tests on over 100 crystals, our DFT code's and VASP's mean charges of an element differed by 0.01 e in the median, and by about 0.3 e at most, in perchlorates, where our DFT code's match a calculation with all the electrons."}, "notes": ["A Bader charge is not an oxidation state: in a salt it's usually smaller, and in an alloy it also counts how the atoms share the space.", "Our own script averages the atoms' charges, and gives any maximum of the density on a bond between two like atoms of a non-metal or metalloid to those atoms.", "The values leave out spin–orbit coupling.", "The remaining notes are on the crystal's structure and ground state.", "Without spin–orbit coupling, the gap in r²SCAN+rVV10 of a halide of Tl or Pb is typically about 10% too narrow.", "With spin–orbit coupling a gap in r²SCAN+rVV10 is usually too narrow, so it needn't be nearer the real one than the gap without."], "structure": {"cell": {"a": 8.413, "b": 4.859, "c": 8.446, "beta": 109.34}, "sites": [["Cs", "1a", 0, 0, 0], ["Rb", "1f", 0, 0.5, 0.5], ["Rb", "1g", 0.5, 0, 0.5], ["Tl", "1e", 0.5, 0.5, 0], ["Br", "2m", 0.2608, 0, 0.7501], ["Br", "2n", 0.2647, 0.5, 0.2578]], "relaxed_in": "r²SCAN+rVV10", "starting_structure": "a calculated one from the Alexandria database"}, "values": {"mean_charges_e": {"Cs": 0.82, "Rb": 0.84, "Tl": 0.68, "Br": -0.8}, "mean_basin_volumes_Å3": {"Cs": 39.1, "Rb": 29.7, "Tl": 35.6, "Br": 46.5}}, "ground_state": {"method": "r²SCAN+rVV10", "program": "our DFT code", "energy_above_hull_meV_per_atom": 31, "magnetic_order": "none"}, "run_times": {"this_property": ["Our DFT code, r²SCAN+rVV10 single point with Bader charges (8 atoms, 120 k-points): 43 s on 4 vCPUs (Intel Xeon)."]}}